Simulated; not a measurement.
{"formula": "BiMgIrO6", "space_group": "P-31c", "property": "relaxed structure and formation energy", "method": {"name": "r²SCAN", "program": "dft", "known_error": "On oxides and halides in our tests, it missed measured formation enthalpies by 0.07 eV per atom and volumes by 1% on average. Its competing phases and elements may have used one too. Put on one zero, their energies agreed within 0.13 meV per atom in nine of ten, but about one magnetic run in fifty ended in another state."}, "notes": ["A learned potential took the relaxation's first steps, and DFT finished it. No distortion of lower symmetry was looked for, except any that an order of spins or orbitals brings, so the crystal may be unstable against one.", "The values with spin–orbit coupling rest on a further run, with no atom moved and the spins started along c. All the others leave it out. In our tests on four compounds of Pb, formation energies lay 0.12 eV per atom below measured enthalpies on average without the coupling, and 0.03 below with it.", "The hull is built from a list of measured and predicted phases of these elements, in the same method. Most of those were relaxed by a learned potential and then loosely by DFT, which in a few left the potential's cell as it was.", "In our tests the cohesive energies of 22 transition metals missed by 0.4 eV per atom on average, and a compound carries its elements' errors in proportion.", "Without spin–orbit coupling, which lowers free atoms of Tl, Pb, Bi and Po, the cohesive energy is too high.", "The formation energy is relative to rhombohedral Bi, hcp Mg, fcc Ir and O₂ molecules.", "Our list of phases has no other structure of this formula, so none was compared.", "Its two gaps alone don't show whether spin–orbit coupling has inverted the bands.", "With spin–orbit coupling a gap in r²SCAN is usually too narrow, unless the bands are inverted, so it needn't be nearer the real one than the gap without.", "The magnetic orders were compared without spin–orbit coupling, which is strong on Ir, and can change which is lowest.", "r²SCAN can choose the wrong magnetic order, or give one to a crystal that really has none."], "caution": "Some of these results are doubtful; see the notes after them.", "values": {"formation_energy_eV_per_atom": -1.308, "energy_above_hull_meV_per_atom": 67, "cohesive_energy_eV_per_atom": 4.44, "band_gap_eV": 0.36, "gap_is_direct": false, "least_direct_gap_eV": 0.5, "density_g_per_cm3": 8.03, "volume_Å3_per_atom": 11.98, "magnetic_order": "antiferromagnetic", "kind_of_order_is_decided_in_this_method": true, "net_moment_μB_per_formula_unit": 0.0, "formation_energy_with_spin_orbit_eV_per_atom": -1.264, "band_gap_with_spin_orbit_eV": 0.19, "dimensions_of_bonding": 3, "is_polar": false, "nearest_neighbours_Å": {"Ir–O": 1.93, "Mg–O": 2.16, "Bi–O": 2.18}, "neighbours": {"Bi": "6 O at 2.18 Å [BiO₆ octahedron, angles 76 to 99°]", "Mg": "6 O at 2.16 Å [MgO₆ octahedron, angles 84 to 96°]", "Ir": "6 O at 1.93 Å [IrO₆ octahedron, angles 85 to 93°]", "O": "1 Ir at 1.93 Å, 1 Mg at 2.16 Å and 1 Bi at 2.18 Å"}, "shortest_distances_of_other_pairs_Å": {"Bi–Ir": 3.1, "Bi–Mg": 3.78, "Mg–Ir": 3.78}, "lowest_mixture_of_other_formulas": [{"formula": "MgIr2O6", "space_group": "P4_2/mnm", "share_of_atoms": 0.5, "formation_energy_eV_per_atom": -1.348, "structure_is_by_analogy": true}, {"formula": "BiO2", "space_group": "C2/c", "share_of_atoms": 0.25, "formation_energy_eV_per_atom": -1.1, "structure_is_from": "the Materials Project"}, {"formula": "Bi2Mg4O9", "space_group": "P-3c1", "share_of_atoms": 0.208, "formation_energy_eV_per_atom": -2.036, "structure_is_from": "Alexandria"}, {"formula": "O2", "space_group": "C2/m", "share_of_atoms": 0.042, "formation_energy_eV_per_atom": -0.028, "structure_is_from": "the Materials Project"}], "energy_above_that_mixture_meV_per_atom": 67}, "structure": {"cell": {"a": 5.364, "c": 8.656}, "sites": [["Bi", "2c", "1/3", "2/3", 0.25], ["Mg", "2b", 0, 0, 0], ["Ir", "2d", "2/3", "1/3", 0.25], ["O", "12i", 0.0348, 0.3609, 0.6282]], "relaxed_in": "r²SCAN", "before_relaxation": {"source": "a calculated one from the Alexandria database", "space_group": "P-31c", "cell": {"a": 5.45, "c": 8.724}, "sites": [["Bi", "2c", "1/3", "2/3", 0.25], ["Mg", "2b", 0, 0, 0], ["Ir", "2d", "2/3", "1/3", 0.25], ["O", "12i", 0.0385, 0.3632, 0.6268]]}}, "notes_on_the_results": {"notes": ["Through its 6 O, Bi shares edges with 3 Ir, and corners with 6 Mg. Through its 6 O, Mg shares corners with 6 Bi and 6 Ir. Through its 6 O, Ir shares edges with 3 Bi, and corners with 6 Mg.", "The band gap is indirect, from a point near k = (0.32, 0.32, 0.34) to a point near k = (0.13, 0.13, 0.09). The least direct gap lies at a point near k = (0.2, 0.2, 0.24). Here k is in the reciprocal axes of the conventional cell.", "Without a U, the gap in r²SCAN of a compound with moments on an open d shell can be several times too narrow."]}, "run_times": {"relaxation_and_ground_state": ["The learned potential PET-MAD, first guess at the structure, which DFT may not use (18 atoms): 10 s on 4 vCPUs (Intel Xeon).", "r²SCAN single point, 4 runs (18 atoms): from 11 s (144 k-points, light settings) to 28 s (144 k-points, spin-polarised, light settings) on 4 vCPUs (AMD EPYC), summing to 71 s.", "r²SCAN single point, 7 runs (spin-polarised): from 9 s (18 atoms, 245 k-points) to 21 s (36 atoms, 72 k-points, light settings) on 16 vCPUs (AMD EPYC), summing to 1.8 min.", "r²SCAN relaxation (18 atoms, 144 k-points, spin-polarised, 7 steps): 19 s on 16 vCPUs (AMD EPYC).", "r²SCAN single point with band energies, 3 runs (18 atoms, 245 k-points, spin-polarised): from 26 s (bands at 36 k-points) to 33 s (bands at 93 k-points) on 16 vCPUs (AMD EPYC), summing to 87 s.", "r²SCAN single point with band energies (18 atoms, 75 k-points, bands at 13 k-points, spin-polarised): 25 s on 4 vCPUs (AMD EPYC).", "r²SCAN+SOC single point with band energies, 2 runs (18 atoms, 75 k-points): 79 s (bands at 13 k-points) and 6.3 min (with a search for the band edges over many further k-points) on 16 vCPUs (AMD EPYC).", "Together these used 3.1 vCPU-hours."]}}